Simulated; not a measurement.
{"defect": "interstitial H", "place": "1.2 Å into the Ge from interface 2, the lower (001) face of Ge under HfO₂", "stack": "HfO₂ on Ge(001)", "series": ["interstitial H in a stack of HfO₂ on Ge(001), by its depth at interface 2, the lower (001) face of Ge under HfO₂"], "model": "The clean cell has 215 atoms and is 11.4 × 11.4 Å in the plane. It repeats 15 Å of Ge and 13 Å of amorphous HfO₂, with no vacuum. The cell is a periodic stack of 15 Å of Ge(001), at its own r²SCAN lattice in the plane, and 13 Å of amorphous HfO₂, of about 10.0 g/cm³. The channel's two faces have 24 Ge–O and 4 Ge–H bonds, and 2 Ge–Ge between their own atoms. The film has just enough oxygen to close every shell. The learned potentials NEP89 and PET-MAD melted the film and cooled it over about 160 ps, with restraints that kept the faces' chosen bonds, the layers and a small dipole, and kept it from crystallising. It was chosen from several such quenches for a clean gap and a weak field in the channel, in r²SCAN. r²SCAN made and undid 12 defects in it, to let it settle, and relaxed its atoms and its period. A real interface has many local structures, and this is only one model.", "method": "Plane-wave PAW DFT in our DFT code, with waves that fade out about a cutoff of 510 eV and end at 561, the one k-point (¼, ¼, ¼) and 0.01 eV of Gaussian smearing. The meta-GGA r²SCAN and the screened hybrid HSE06 each relaxed all the atoms, at a fixed lattice. The learned potential PET-MAD, which knows no charge, relaxed 68 starts near this site and proposed 23 forms. Rough neutral single points, and then the relaxed states' orbitals, suggested which charges could be stable with the Fermi level between about -1.6 and 2.5 eV on HSE06's scale below. No charge past ±4 was tried, nor past ±2 in a cell that differs from the clean one only by an O atom or an added H. r²SCAN relaxed the likeliest forms, and some that were built by rule, with the charge +1, 0 or −1. In each charge that it held, it also relaxed any new form among the lowest two that another learned potential found from those forms and 32 or more distortions. That search had two rounds, whose starts and forms are counted together, repeats included. The second had more and other distortions, and handed up to twice as many forms to r²SCAN. In the end each charge's Gaussian was moved across the layers from the defect's centre, by its fitted dipole over that charge and by 4 Å at most. The dipole was fitted again there, and that correction is the one used unless it gave a lower energy. The forms were then ranked again. HSE06 relaxed the lowest of them and further starts, with the charge +1, 0 or −1. Each charge's lowest state was then solved again, in every functional, with a free spin and a search for lower electronic states. A charge counts only if it stays at the defect. Its periodic images are removed by this study's own solution of Komsa and Pasquarello's model, with a Gaussian charge and a fitted dipole between layers of calculated permittivity, lined up at the far atoms. As a check, HSE06 relaxed each state again in a cell of twice the area, without that search. A layer's band edges are calculated apart, in the same functional on a k-mesh, and lined up by the potential at its inner atoms. They are the bulk material's, and lack a thin layer's confinement, though a monolayer's are those of the lone sheet. A crystal's have r²SCAN's shift from spin–orbit coupling, which nothing else has, and a glass's lie in the tails of its bands. No energy has vibrations or temperature.", "known_errors": "Against 10 measured levels of dangling bonds at Si and SiC under SiO₂, HSE06 was 0.58 eV off on average (28% of the gap). That failed our check, as it did no better between like cases than predicting no change. On Si its +1/0 levels were on average 0.31 eV too low (28%), and its 0/−1 levels 0.13 eV too high (12%). On SiC those of a C adatom over a second-layer C, which may not be the measured centre, were 2.01 eV too high (62%). Against 46 measured levels of main-group defects in bulk crystals, placed in the middle of such stacks' channels, HSE06 gave a value for 43, and was 0.13 eV off on average (7% of the gap). That missed our marks, but beat predicting no change between like cases. Against 24 measured levels of transition metals placed likewise, HSE06 was 0.18 eV off on average (13% of the gap). That passed our check. Against 9 measured levels in insulators, which are less surely assigned, HSE06 gave a value for 7, and was 0.54 eV off on average (8% of the insulator's calculated gap), mostly too low. That missed our marks, but beat predicting no change between like cases. Against 36 measured valence offsets at insulators, HSE06 was 0.73 eV off on average (36% of their size), mostly too low. That missed our marks, but beat predicting no change between like cases. HSE06's isotropic hyperfine couplings were a median of 22% from 9 measured ones. That missed our marks, but beat predicting no change between like cases. This stack's HSE06 barrier for holes from Ge into amorphous HfO₂, as a mean over its interfaces, is 0.86 eV (32%) under the median of 6 laboratories' measurements, which span 0.6 eV. This stack's HSE06 barrier for electrons from Ge into amorphous HfO₂, as a mean over its interfaces, is 1.05 eV (53%) over the median of 3 laboratories' measurements. A 4×4 k-mesh moved r²SCAN's formation energies of seven defects by up to 0.03 eV (about 1%) in a stack on Si that is 12 Å wide, and a Si vacancy's by 0.18 eV (about 5%) in one of 11 Å. The search for forms had one round unless the method says two, and it can miss a lower one, above all in a glass. After one round, a harder search put some charge over 0.1 eV lower in r²SCAN in 18 of 70 random defects, by 0.55 eV on average (19% of those formation energies) and up to 1.3. After two, a third round did so in 8 of 50 others, by 0.47 eV on average (23% of those formation energies) and up to 1.0. A state with fewer than two unpaired electrons had our DFT code's light search for lower electronic states, and its standard one lowered none of 180 such states. In 139 defects, VASP's r²SCAN levels on the same structures differed by 0.02 eV on average (0.8% of the first layer's HSE06 gap).", "notes": ["In HSE06 these atoms have left their sites in the clean stack, by up to 1.8 Å: in charge 0, Ge7. The energies and levels of such a charge include that rearrangement.", "In charge +1 it lies 1.4 Å into the amorphous HfO₂ from interface 2, the lower (001) face of Ge under HfO₂.", "At a level outside the gap of Ge, one of the two charges would in time give its carrier to those bands. It stays at the defect here, since this thin cell's gap is wider or its own atoms hold it.", "In the cell of twice the area, the stack rearranged far from the defect in charge 0 and −1, so that gives no check."], "conventions": "Edges, levels and orbitals count from each functional's own valence edge of Ge, where that layer comes nearest to the defect. A formation energy has the Fermi level there, and exchanges atoms with H₂ molecules. Atoms keep their numbers in the clean stack. The near atoms' places count from the defect's centre, with z across the layers. Each is at its periodic image nearest that, so a bond may cross the cell's edge. An IAO charge is an atom's charge in our DFT code's intrinsic atomic orbitals. A distortion includes any shift of whole layers against each other, which so small a cell can exaggerate.", "band_edges_eV": {"HSE06": {"Ge": {"valence": 0.0, "conduction": 0.67}, "amorphous HfO₂": {"valence": -1.8, "conduction": 3.75}}, "HISS": {"Ge": {"valence": 0.0, "conduction": 0.93}, "amorphous HfO₂": {"valence": -2.11, "conduction": 4.24}}, "TASK": {"Ge": {"valence": 0.0, "conduction": 0.73}, "amorphous HfO₂": {"valence": -1.37, "conduction": 3.94}}, "r²SCAN": {"Ge": {"valence": 0.0, "conduction": 0.26}, "amorphous HfO₂": {"valence": -1.27, "conduction": 3.17}}, "G₀W₀ from HSE06, in the bulk crystal, on HSE06's scale, with no like correction to the defect's levels": {"known_error": "G₀W₀'s edges aren't shown to be better than the hybrids'.", "Ge": {"valence": -0.51, "conduction": 0.27}}}, "lowest held charges as the Fermi level rises through the gap of Ge": {"HSE06": ["+1", "−1"], "HISS": ["+1", "−1"], "TASK": ["+1", "−1"], "r²SCAN": ["+1"]}, "charge_transition_levels": [{"charges": "+1/0", "eV": {"HSE06": 0.94, "HISS": 1.16, "TASK": 0.56, "r²SCAN": 0.61}, "against Ge": {"over the conduction edge": ["HSE06", "HISS", "r²SCAN"], "in the gap": ["TASK"]}, "in_HSE06": {"both_charges_can_be_the_lowest": false, "note": "The two charges differ in their bonds, so the distortion and any relaxation energy include that rebonding, which may have a barrier.", "from the edges of Ge, eV": {"over_valence": 0.94, "under_conduction": -0.27}, "from the edges of amorphous HfO₂, eV": {"over_valence": 2.74, "under_conduction": 2.82}, "at the fixed atoms of charge 0": {"vertical_level_eV": 0.01, "relaxation_energy_eV": 0.93}}}, {"charges": "+1/−1", "eV": {"HSE06": 0.66, "HISS": 0.85, "TASK": 0.29, "r²SCAN": 0.44}, "against Ge": {"in the gap": ["HSE06", "HISS", "TASK"], "over the conduction edge": ["r²SCAN"]}, "in_HSE06": {"both_charges_can_be_the_lowest": true, "note": "The two charges differ in their bonds, so the distortion and any relaxation energy include that rebonding, which may have a barrier.", "from the edges of Ge, eV": {"over_valence": 0.66, "under_conduction": 0.01}, "from the edges of amorphous HfO₂, eV": {"over_valence": 2.46, "under_conduction": 3.09}}}, {"charges": "0/−1", "eV": {"HSE06": 0.38, "HISS": 0.55, "TASK": 0.02, "r²SCAN": 0.28}, "against Ge": {"in the gap": ["HSE06", "HISS", "TASK"], "over the conduction edge": ["r²SCAN"]}, "in_HSE06": {"both_charges_can_be_the_lowest": false, "note": "The two charges differ in their bonds, so the distortion and any relaxation energy include that rebonding, which may have a barrier.", "from the edges of Ge, eV": {"over_valence": 0.38, "under_conduction": 0.28}, "from the edges of amorphous HfO₂, eV": {"over_valence": 2.19, "under_conduction": 3.37}, "at the fixed atoms of charge 0": {"vertical_level_eV": 0.76, "relaxation_energy_eV": 0.38}}}], "U = E(q+1) + E(q−1) − 2E(q), in eV, by q": {"0": {"HSE06": -0.55, "HISS": -0.61, "TASK": -0.54, "r²SCAN": -0.33}}, "charge_states": [{"charge": "+1", "formation_energy_eV": {"HSE06": -0.23, "HISS": -0.39, "r²SCAN": 0.03}, "in_HSE06": {"net_spin_moment_mu_B": 0, "atoms": [{"atom": "H216", "bonds_angstrom": {"O109": 0.975}, "iao_charge": 0.42}], "new_bonds_angstrom": {"O109–H216": 0.97}, "largest_move_of_a_host_atom_angstrom": {"within 5 Å": 0.57, "beyond": 0.12}, "included_correction_for_periodic_images_eV": 0.05, "near_atoms_angstrom": {"Ge7": [0.85, 0.08, -0.61], "Ge12": [-0.92, -1.01, 0.7], "O109": [0.55, 0.71, -2.32], "O101": [1.61, -1.4, -1.39], "Ge15": [2.03, 1.9, 0.63], "Ge20": [-2.36, 0.48, 2.06], "H216": [1.2, 1.37, -2.61], "Ge23": [0.52, -2.31, 2.24], "O104": [-1.7, 2.37, -1.74], "Ge4": [-1.79, -2.94, -0.54], "Ge21": [0.54, 3.29, 2.05], "Ge8": [3.03, -2.41, -0.69], "Hf182": [-1.44, 1.38, -3.47], "Ge24": [3.4, 0.46, 2.1], "Ge28": [-0.9, 1.89, 3.5], "Hf142": [1.11, -1.3, -3.74], "Ge31": [1.96, -0.89, 3.59]}}, "change of HSE06's formation energy in a cell of twice the area, eV": 0.01, "higher_forms_without_the_electronic_search": {"r²SCAN": [{"eV_higher": 0.56, "net_spin_moment_mu_B": 0, "new_bonds_angstrom": {"Ge7–O212": 1.85, "Ge12–H216": 1.54, "O103–Hf199": 2.54, "Hf131–O198": 2.24, "Hf162–O178": 2.77}, "broken_bonds_angstrom": {"Ge7–Ge12": 3.97, "O111–Hf160": 3.24, "Hf119–O125": 2.94, "Hf119–O192": 3.17, "Hf153–O198": 3.01, "O176–Hf199": 3.1}}, {"eV_higher": 1.14, "net_spin_moment_mu_B": 0, "new_bonds_angstrom": {"Ge7–H216": 1.76, "Ge15–H216": 1.65}, "broken_bonds_angstrom": {"Ge7–Ge15": 3.3}}, {"eV_higher": 1.19, "net_spin_moment_mu_B": 0, "new_bonds_angstrom": {"Ge7–H216": 1.71, "Ge12–H216": 1.64}, "broken_bonds_angstrom": {"Ge7–Ge12": 3.23}}, {"eV_higher": 1.51, "net_spin_moment_mu_B": 0, "new_bonds_angstrom": {"Ge15–H216": 1.55}, "broken_bonds_angstrom": {"Ge15–Ge24": 3.32}}]}}, {"charge": "0", "formation_energy_eV": {"HSE06": 0.71, "HISS": 0.76, "r²SCAN": 0.64}, "in_HSE06": {"net_spin_moment_mu_B": 1, "atoms": [{"atom": "H216", "bonds_angstrom": {"Ge12": 1.544}, "iao_charge": -0.04}, {"atom": "Ge7", "bonds_angstrom": {"O109": 1.811, "O101": 1.885, "O212": 1.894, "Ge15": 2.741}, "bond_angles_degrees": [84.6, 85.9, 94.9, 104.4, 113.6, 154.0], "iao_charge": 0.92, "iao_charge_in_the_clean_stack": 0.88}, {"atom": "Ge12", "bonds_angstrom": {"H216": 1.544, "Ge23": 2.455, "Ge20": 2.458, "Ge4": 2.47}, "bond_angles_degrees": [96.1, 103.8, 107.5, 107.8, 119.8, 120.5], "iao_charge": 0.04, "iao_charge_in_the_clean_stack": -0.11}, {"atom": "O111", "bonds_angstrom": {"Hf129": 1.981, "Hf142": 1.983}, "bond_angles_degrees": [153.6], "iao_charge": -0.75, "iao_charge_in_the_clean_stack": -0.79}, {"atom": "Hf160", "bonds_angstrom": {"O176": 1.998, "O183": 2.012, "O208": 2.027, "O156": 2.049, "O207": 2.261, "O184": 2.389}, "iao_charge": 1.55, "iao_charge_in_the_clean_stack": 1.55}, {"atom": "Hf119", "bonds_angstrom": {"O159": 2.031, "O195": 2.033, "O204": 2.059, "O148": 2.112, "O151": 2.229, "O190": 2.247}, "iao_charge": 1.56, "iao_charge_in_the_clean_stack": 1.56}, {"atom": "O125", "bonds_angstrom": {"Hf122": 2.055, "Hf153": 2.142, "Hf166": 2.346, "Hf202": 2.798}, "bond_angles_degrees": [80.8, 84.8, 100.9, 104.5, 123.3, 154.5], "iao_charge": -0.78, "iao_charge_in_the_clean_stack": -0.79}, {"atom": "O192", "bonds_angstrom": {"Hf153": 1.921, "Hf123": 1.996}, "bond_angles_degrees": [130.4], "iao_charge": -0.74, "iao_charge_in_the_clean_stack": -0.8}], "new_bonds_angstrom": {"Ge7–O212": 1.89, "Ge12–H216": 1.54, "O103–Hf199": 2.57, "Hf119–O148": 2.11, "Hf131–O198": 2.25, "Hf162–O178": 2.82, "Hf166–O173": 2.76}, "broken_bonds_angstrom": {"Ge7–Ge12": 4.11, "O111–Hf160": 3.23, "Hf119–O125": 2.96, "Hf119–O192": 3.18, "Hf153–O198": 2.99, "O176–Hf199": 3.09}, "largest_move_of_a_host_atom_angstrom": {"within 5 Å": 1.75, "beyond": 0.74}, "hirshfeld_spins": {"Ge15": 0.24, "Ge7": 0.17, "Ge21": 0.12, "O212": 0.06}, "hyperfine_couplings_MHz": [{"atom": "Ge7", "isotope": "Ge-73", "isotropic": -301.2, "principal_values": [-313.0, -297.1, -293.5]}, {"atom": "Ge15", "isotope": "Ge-73", "isotropic": -274.3, "principal_values": [-293.2, -267.2, -262.5]}, {"atom": "Ge21", "isotope": "Ge-73", "isotropic": -74.7, "principal_values": [-87.6, -68.8, -67.7]}, {"atom": "O212", "isotope": "O-17", "isotropic": -41.5, "principal_values": [-63.5, -30.6, -30.4]}], "localised_orbitals": [{"eV": 0.04, "spin": "up", "filling": 1.0, "share_on_the_near_atoms": 0.54, "largest_shares": {"Ge15": 0.18, "Ge7": 0.13, "Ge21": 0.11, "Ge29": 0.05}}, {"eV": 0.82, "spin": "down", "filling": 0.0, "share_on_the_near_atoms": 0.53, "largest_shares": {"Ge15": 0.17, "Ge7": 0.13, "Ge21": 0.11, "Ge29": 0.04}}], "included_correction_for_periodic_images_eV": -0.09, "near_atoms_angstrom": {"H216": [0.0, 0.0, 0.0], "Ge12": [-0.93, -1.0, 0.72], "Ge15": [1.87, 1.8, 0.44], "O109": [0.45, 0.37, -2.59], "O101": [1.64, -1.57, -1.51], "Ge7": [2.07, 0.24, -1.8], "Ge20": [-2.38, 0.43, 2.09], "Ge23": [0.47, -2.33, 2.25], "O104": [-1.78, 2.4, -1.8], "Ge4": [-1.86, -2.92, -0.51], "Hf182": [-1.4, 1.25, -3.39], "Ge24": [3.29, 0.46, 2.0], "Ge21": [0.51, 3.29, 2.01], "Ge8": [2.93, -2.53, -0.69], "Ge28": [-0.93, 1.9, 3.48], "Hf142": [0.77, -1.37, -3.78], "Ge31": [1.93, -0.89, 3.56], "O212": [2.95, -0.41, -3.35], "O111": [-0.46, -2.92, -3.96], "O176": [2.17, -2.85, -4.37], "O184": [1.64, -0.75, -5.58], "Hf123": [1.63, 3.62, -5.06], "Hf129": [-1.34, -4.38, -4.97], "Hf160": [1.75, -3.03, -6.31], "O183": [0.26, -4.38, -6.36], "O207": [0.33, -1.74, -7.52], "O192": [3.01, 4.15, -6.41], "O159": [4.33, 0.74, -7.14], "O208": [2.84, -2.0, -7.67], "O156": [3.06, -4.44, -7.01], "O204": [5.64, 3.41, -6.73], "Hf153": [4.41, 5.46, -6.3], "O195": [2.88, 2.67, -8.79], "Hf119": [4.83, 2.34, -8.29], "Hf202": [4.06, -3.43, -8.57], "Hf166": [-4.08, 4.74, -8.27], "O190": [-4.42, 2.71, -8.99], "O125": [5.0, 5.3, -8.35], "O148": [4.91, 1.04, -9.95], "O151": [4.88, 3.32, -10.29], "Hf122": [4.69, 5.37, -10.38]}}, "higher_forms_without_the_electronic_search": {"r²SCAN": [{"eV_higher": 0.15, "net_spin_moment_mu_B": 1, "new_bonds_angstrom": {"Ge7–O212": 1.85, "O103–Hf199": 2.59, "O109–H216": 0.99, "Hf131–O198": 2.27}, "broken_bonds_angstrom": {"Ge7–Ge12": 3.94, "Ge7–Ge15": 2.88, "O111–Hf160": 3.16, "Hf119–O125": 2.93, "Hf119–O192": 3.14, "Hf153–O198": 2.97, "O176–Hf199": 3.04}}, {"eV_higher": 0.57, "net_spin_moment_mu_B": 1, "new_bonds_angstrom": {"Ge15–H216": 1.56, "O103–Hf199": 2.57, "Hf131–O198": 2.28, "Hf162–O178": 2.79, "Hf166–O173": 2.66}, "broken_bonds_angstrom": {"Ge15–Ge24": 3.27, "O111–Hf160": 3.1, "Hf119–O125": 2.99, "Hf119–O192": 3.16, "Hf153–O198": 2.96, "O176–Hf199": 2.96}}, {"eV_higher": 0.63, "net_spin_moment_mu_B": 1, "new_bonds_angstrom": {"Ge15–H216": 1.56}, "broken_bonds_angstrom": {"Ge15–Ge24": 3.29}}, {"eV_higher": 0.84, "net_spin_moment_mu_B": 1, "new_bonds_angstrom": {"Ge7–H216": 1.56}, "broken_bonds_angstrom": {"Ge7–Ge15": 2.91}}]}}, {"charge": "−1", "formation_energy_eV": {"HSE06": 1.09, "HISS": 1.31, "r²SCAN": 0.92}, "in_HSE06": {"net_spin_moment_mu_B": 0, "atoms": [{"atom": "H216", "bonds_angstrom": {"Ge7": 1.55}, "iao_charge": -0.12}, {"atom": "Ge7", "bonds_angstrom": {"H216": 1.55, "O109": 1.763, "Ge15": 2.435, "Ge12": 2.443}, "bond_angles_degrees": [85.0, 107.9, 108.9, 110.1, 114.4, 126.8], "iao_charge": 0.62, "iao_charge_in_the_clean_stack": 0.88}, {"atom": "O101", "bonds_angstrom": {"Ge8": 1.77, "Hf142": 2.044}, "bond_angles_degrees": [131.3], "iao_charge": -0.84, "iao_charge_in_the_clean_stack": -0.8}, {"atom": "O93", "bonds_angstrom": {"Ge82": 1.712, "Hf214": 2.065}, "bond_angles_degrees": [139.5], "iao_charge": -0.8, "iao_charge_in_the_clean_stack": -0.8}, {"atom": "Hf137", "bonds_angstrom": {"O172": 2.003, "O167": 2.023, "O186": 2.029, "O211": 2.041, "O115": 2.12, "O89": 2.482}, "iao_charge": 1.53, "iao_charge_in_the_clean_stack": 1.56}, {"atom": "Hf119", "bonds_angstrom": {"O192": 1.974, "O159": 2.005, "O195": 2.012, "O151": 2.03, "O204": 2.089}, "iao_charge": 1.54, "iao_charge_in_the_clean_stack": 1.56}, {"atom": "O125", "bonds_angstrom": {"Hf153": 2.089, "Hf122": 2.15, "Hf202": 2.287, "Hf166": 2.447}, "bond_angles_degrees": [88.4, 91.9, 93.3, 101.2, 138.3, 157.9], "iao_charge": -0.78, "iao_charge_in_the_clean_stack": -0.79}, {"atom": "O190", "bonds_angstrom": {"Hf177": 2.086, "Hf166": 2.097, "Hf134": 2.115}, "bond_angles_degrees": [109.7, 110.4, 131.7], "iao_charge": -0.79, "iao_charge_in_the_clean_stack": -0.81}], "new_bonds_angstrom": {"Ge7–H216": 1.55, "Hf123–O178": 2.53, "O125–Hf202": 2.29, "Hf131–O198": 2.21}, "broken_bonds_angstrom": {"Ge7–O101": 2.8, "O93–Hf137": 3.21, "Hf119–O125": 3.08, "Hf119–O190": 3.35, "Hf128–O196": 3.1, "O150–Hf202": 3.13, "O151–Hf177": 3.0, "Hf153–O198": 3.13}, "largest_move_of_a_host_atom_angstrom": {"within 5 Å": 0.93, "beyond": 0.62}, "included_correction_for_periodic_images_eV": 0.03, "near_atoms_angstrom": {"Ge7": [0.74, 0.29, -0.59], "Ge12": [-0.91, -0.97, 0.7], "H216": [2.13, -0.39, -0.49], "O109": [0.26, 0.29, -2.28], "Ge15": [1.79, 2.12, 0.63], "O101": [1.26, -2.21, -1.73], "Ge20": [-2.41, 0.46, 2.06], "Ge23": [0.45, -2.29, 2.27], "O104": [-1.67, 2.37, -1.66], "Ge4": [-1.78, -2.88, -0.6], "Ge24": [3.22, 0.55, 2.0], "Hf182": [-1.41, 1.28, -3.33], "Ge8": [2.75, -2.57, -0.84], "Hf142": [0.96, -1.37, -3.57], "Ge21": [0.44, 3.45, 2.15], "Ge28": [-0.97, 1.93, 3.5], "Ge31": [1.89, -0.83, 3.57], "O159": [4.27, 0.88, -6.95], "O192": [3.09, 3.95, -6.63], "Hf134": [-2.63, 1.5, -8.26], "Hf119": [4.11, 2.7, -7.78], "Hf153": [4.5, 5.55, -6.15], "O204": [-5.64, 3.59, -6.77], "O195": [2.48, 2.48, -8.94], "Hf202": [4.05, -3.62, -8.44], "Hf166": [-4.2, 4.58, -8.25], "O190": [-4.17, 2.67, -9.12], "O167": [-2.24, 4.83, -9.13], "O125": [4.94, 5.64, -8.2], "O151": [4.65, 3.49, -9.57], "Hf214": [-0.95, -3.19, -11.66], "Hf177": [-4.55, 2.02, -11.06], "O211": [-2.74, -4.32, -11.14], "O172": [-2.84, 3.06, -11.57], "O115": [-4.61, 5.01, -10.34], "O186": [-0.72, 4.49, -11.54], "Hf137": [-2.63, 5.0, -11.11], "Hf122": [4.67, 5.34, -10.31], "O93": [-1.19, -4.47, -13.26], "Ge82": [-2.5, -5.4, 13.42], "O89": [-3.48, 5.22, -13.43]}}, "higher_forms_without_the_electronic_search": {"HSE06": [{"eV_higher": 0.21, "net_spin_moment_mu_B": 0, "new_bonds_angstrom": {"Ge7–O212": 1.93, "Ge12–H216": 1.55, "O103–Hf199": 2.58, "Hf119–O148": 2.12, "Hf131–O198": 2.27, "Hf166–O173": 2.72}, "broken_bonds_angstrom": {"Ge7–Ge12": 4.24, "O111–Hf160": 3.21, "Hf119–O125": 2.93, "Hf119–O192": 3.15, "Hf153–O198": 2.97, "O176–Hf199": 3.07}}, {"eV_higher": 0.24, "net_spin_moment_mu_B": 0, "new_bonds_angstrom": {"Ge7–O212": 1.86, "O103–Hf199": 2.6, "O109–H216": 0.99, "Hf119–O148": 2.12, "Hf131–O198": 2.27}, "broken_bonds_angstrom": {"Ge7–Ge12": 4.01, "Ge7–Ge15": 2.87, "O111–Hf160": 3.15, "Hf119–O125": 2.95, "Hf119–O192": 3.17, "Hf153–O198": 2.97, "O176–Hf199": 3.08}}], "r²SCAN": [{"eV_higher": 0.1, "net_spin_moment_mu_B": 0, "new_bonds_angstrom": {"Ge7–O212": 1.93, "Ge12–H216": 1.56, "O103–Hf199": 2.56, "Hf131–O198": 2.28, "Hf166–O173": 2.68}, "broken_bonds_angstrom": {"Ge7–Ge12": 4.22, "O111–Hf160": 3.22, "Hf119–O125": 2.89, "Hf119–O192": 3.09, "Hf153–O198": 2.97, "O176–Hf199": 3.04}}, {"eV_higher": 0.2, "net_spin_moment_mu_B": 0, "new_bonds_angstrom": {"Ge7–H216": 1.55}, "broken_bonds_angstrom": {"Ge7–O101": 2.97}}, {"eV_higher": 0.37, "net_spin_moment_mu_B": 0, "new_bonds_angstrom": {"Ge15–H216": 1.57}, "broken_bonds_angstrom": {"Ge15–Ge24": 3.15}}, {"eV_higher": 0.51, "net_spin_moment_mu_B": 0, "new_bonds_angstrom": {"Ge10–H216": 1.57}, "broken_bonds_angstrom": {"Ge10–Ge18": 3.19}}, {"eV_higher": 0.58, "net_spin_moment_mu_B": 0, "new_bonds_angstrom": {"Ge20–H216": 1.61}, "broken_bonds_angstrom": {"Ge20–Ge28": 3.02}}, {"eV_higher": 0.65, "net_spin_moment_mu_B": 0, "new_bonds_angstrom": {"Ge21–H216": 1.61}, "broken_bonds_angstrom": {"Ge21–Ge29": 2.91}}, {"eV_higher": 0.69, "net_spin_moment_mu_B": 0, "new_bonds_angstrom": {"Ge20–H216": 1.62}}, {"eV_higher": 0.87, "net_spin_moment_mu_B": 0, "new_bonds_angstrom": {"Ge7–O104": 1.95, "Ge15–H216": 1.58, "Hf123–O178": 2.37, "O125–Hf202": 2.49, "Hf131–O198": 2.27, "Hf166–O173": 2.58}, "broken_bonds_angstrom": {"Ge7–O101": 3.34, "Ge15–Ge24": 3.17, "O93–Hf137": 3.2, "O102–Hf162": 2.97, "Hf119–O125": 3.0, "Hf128–O196": 2.96, "Hf153–O198": 3.03}}]}}], "agreement_of_the_functionals": {"formation_energies_of_one_sign": "2 of 3"}, "run_times": ["r²SCAN relaxation in our DFT code, 35 runs (215 to 216 atoms): 178 to 2,222 s each on 16 vCPUs (AMD EPYC, Intel Xeon, Intel Xeon 6975P-C).", "search of the defect's forms with the learned potential PET-MAD, 2 runs (216 atoms): 311 to 333 s each on 16 vCPUs (AMD EPYC).", "r²SCAN single point with a search for lower states in our DFT code, 5 runs (215 to 216 atoms): 198 to 315 s each on 32 vCPUs (AMD EPYC, Intel Xeon).", "r²SCAN rough single points on the proposed forms in our DFT code, 6 runs (216 atoms): 196 to 557 s each on 16 vCPUs (AMD EPYC, Intel Xeon).", "relaxations with a learned potential, and not DFT, 6 runs (216 atoms): 7 to 14 s each on one shared H100.", "HSE06 relaxation in our DFT code (215 atoms): 27 s on one H200.", "HSE06 single point with a search for lower states in our DFT code (215 atoms): 64 s on one H200.", "HSE06 relaxation in our DFT code, 6 runs (216 atoms): 416 to 2,504 s each on 32 vCPUs (AMD EPYC, Intel Xeon).", "HSE06 single point with a search for lower states in our DFT code, 6 runs (216 atoms): 62 to 70 s each on one H100.", "HSE06 relaxation in our DFT code, 5 runs (216 to 431 atoms): 32 to 187 s each on one H100.", "r²SCAN single point with a search for lower states in our DFT code (216 atoms): 18 s on one H100.", "HISS single point with a search for lower states in our DFT code, 3 runs (216 atoms): 77 to 85 s each on one H100.", "HISS single point with a search for lower states in our DFT code (215 atoms): 97 s on one H200.", "TASK single point with a search for lower states in our DFT code, 3 runs (216 atoms): 19 to 20 s each on one H100.", "TASK single point with a search for lower states in our DFT code (215 atoms): 187 s on 32 vCPUs (AMD EPYC).", "r²SCAN relaxation in our DFT code (215 atoms): 18 s on one H100."]}